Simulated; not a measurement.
{"formula": "BaBi5", "space_group": "Cmmm", "property": "orbital make-up of the electronic states", "method": {"name": "r²SCAN+rVV10, with Löwdin's projections of the states", "program": "our DFT code", "known_error": "In our tests on 61 crystals, our DFT code and VASP agreed within 0.05 eV on a centre and 1 point on a share nine times in ten, but another choice of orbitals often changes a share by 10 to 60% of itself, and typically moves a centre by 0.1 eV, or by 0.3 for an early metal's d and 0.7 for a metal's p."}, "notes": ["Our DFT code projects the states on free atoms' orbitals, made orthogonal by Löwdin's method, and our own script averages over energy, so counts and shares are approximate.", "A shell's centre is the mean energy of the middle 80% of its filled states, over all its element's atoms, and its marks are the means around their 10% and 90% points. Its count includes its share of the bonds, so a formally empty shell has one too.", "Energies are from the Fermi level, and states are counted down to −17 eV. A shell may have gaps between its marks, so its centre is a mean and needn't be a level. Weight in a distant band can pull a mark far out, and the centre too.", "Densities of states are of both spins, and are converged to about 5%, except beside narrow peaks and in dips. Those at the Fermi level are averaged over about 0.1 eV, so beside a steep edge they take in its tail.", "The rest of the states lies in shells that aren't named, such as most elements' outer s, or in no orbital, as between the atoms. Most metals' empty p shells aren't projected on, so their neighbours' counts and shares take in part of that weight.", "The empty d shell of Ba is projected on for the shares, and not for the counts.", "The d shell of Ba is wide enough to take in part of the neighbours' states, so its weight at the Fermi level can be too high.", "These states are calculated without spin–orbit coupling, which would split Ba 5p and Bi 6p."], "values": {"filled_shells": {"Ba 5p": {"electrons_per_atom": 6.0, "centre_eV": -13.78, "lower_mark_eV": -14.0, "upper_mark_eV": -13.0}, "Bi 6s": {"electrons_per_atom": 1.9, "centre_eV": -10.72, "lower_mark_eV": -12.6, "upper_mark_eV": -6.9}, "Bi 6p": {"electrons_per_atom": 3.3, "centre_eV": -2.42, "lower_mark_eV": -6.4, "upper_mark_eV": -0.5}}, "states_at_the_fermi_level_per_eV_per_atom": 0.54, "mean_states_per_eV_per_atom_in_ranges_from_the_fermi_level": {"−1.5 to 0 eV": 0.62, "−0.3 to 0 eV": 0.61, "0 to 0.3 eV": 0.5, "0 to 1.5 eV": 0.54}, "shares_at_the_fermi_level_percent": {"Bi 6p": 82, "Ba 5d": 10, "Bi 6s": 5, "the rest": 3}, "states_at_the_fermi_level_per_eV_per_atom_of_its_element": {"Ba 5d": 0.33, "Bi 6s": 0.029, "Bi 6p": 0.53}}, "structure": {"cell": {"a": 5.601, "b": 16.189, "c": 4.446}, "sites": [["Ba", "2a", 0, 0, 0], ["Bi", "2c", 0.5, 0, 0.5], ["Bi", "4i", 0, 0.3486, 0], ["Bi", "4j", 0, 0.1985, 0.5]], "relaxed_in": "r²SCAN+rVV10", "starting_structure": "a calculated one from the Alexandria database"}, "ground_state": {"method": "r²SCAN+rVV10", "program": "our DFT code", "energy_above_hull_meV_per_atom": 104, "magnetic_order": "none"}, "notes_on_the_results": {"notes": ["Within 1.5 eV of the Fermi level the density of states, per eV and atom and averaged over about 0.1 eV, is highest (0.72) at −1.00 eV. Within 1.5 eV of the Fermi level it is lowest (0.43) at +0.40 eV.", "The remaining notes are on the crystal's structure and ground state.", "Another structure of this formula, one from Alexandria in space group Immm, lies 46 meV per atom below the crystal."]}, "run_times": {"this_property": ["Our DFT code, r²SCAN+rVV10 single point with density of states, 2 runs (6 atoms, 392 k-points, 2,535-point k-mesh for the density of states): 38 to 54 s each on 16 vCPUs (Intel Xeon).", "Of these, the runs added for the analysis of the shells (methods run: r²SCAN+rVV10) used 10 vCPU-minutes.", "Of these, the runs added for the analysis of the Fermi level (methods run: r²SCAN+rVV10) used 14 vCPU-minutes.", "A calculation may also rest on runs that weren't added for it."]}}